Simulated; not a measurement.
{"formula": "BaSiO3", "space_group": "P2_12_12_1", "property": "point defect", "of": {"defect": "P on Si's site"}, "method": {"name": "DD-RSH-CAM supercell at one k-point, with the atoms relaxed from where r²SCAN left them after a search in PBEsol, and corrected for its size, with r²SCAN's changes of energy in a larger supercell of 160 atoms", "program": "VASP 6.6.1, with our DFT code for the band gap and the permittivities, and pydefect 0.10.1 for the correction", "known_error": "Seventeen donors' levels were 0.19 eV from measured ones on average, but the six deeper than 0.1 eV were 0.4 off and the worst 1.7; those tests had no larger supercell and no relaxation in the hybrid."}, "notes": ["Charges from +1 to −1 were calculated, in a supercell of 80 atoms whose images lie 10.8 Å apart. There, at one mean-value k-point, away from Γ, VASP relaxed 16 defect structures with PBEsol, and then, with r²SCAN, the best at each charge that the defect held. A relaxation stops, often at its first step in the second functional, once it is predicted to gain under 4 meV more in the first or 8 meV in the second, and that gain is counted. One that runs out of steps may have up to 50 meV left. The size correction (after Kumagai and Oba) uses a static permittivity of 10.3 to 16.2 by axis.", "Only the nearest neighbours are listed, so longer bonds may be left out.", "In our tests on nine oxides of Zn, Cd or main-group metals, DD-RSH-CAM's gap was always wider than the measured one, by 0.7 eV on average. So this gap may be too wide, and levels may lie nearer one edge or both than is given.", "The remaining notes are on the crystal's structure and ground state.", "A real form can lie above another if it is made at high pressure or temperature. DFT can also misrank two forms, as r²SCAN puts rutile above anatase, and hcp Co above bcc.", "The gap in r²SCAN is typically 20 to 30% too narrow, by our tests."], "values": {"host_band_gap_eV": 8.61, "stable_charges": [1, -1], "transition_levels": [{"charges": "+1/-1", "above_valence_band_eV": 6.83, "below_conduction_band_eV": 1.78}]}, "structure": {"cell": {"a": 4.589, "b": 5.618, "c": 12.475}, "sites": [["Ba", "4a", 0.229, 0.1867, 0.1426], ["Si", "4a", 0.1759, 0.8004, 0.9266], ["O", "4a", 0.1771, 0.2794, 0.5434], ["O", "4a", 0.2408, 0.0762, 0.904], ["O", "4a", 0.2436, 0.6141, 0.8329]], "relaxed_in": "r²SCAN", "starting_structure": "a calculated one from the Materials Project"}, "ground_state": {"method": "r²SCAN", "program": "our DFT code", "energy_above_hull_meV_per_atom": 15, "magnetic_order": "none"}, "notes_on_the_results": {"notes": ["VASP then relaxed the perfect cell and four of the defect's structures in DD-RSH-CAM, on the same lattice. The perfect cell's atoms moved by up to 0.08 Å, which gained 0.56 eV, and the defect's structures were given the same moves beforehand. The valence-band top is the perfect cell's highest level, moved by r²SCAN's step from its k-point to the true top, and the gap of 8.6 eV is DD-RSH-CAM's by our DFT code. DD-RSH-CAM's share of exact exchange falls from 100% at short range to 35% at long range, which is the inverse of the crystal's electronic permittivity, and is half way between at 0.3 Å.", "With r²SCAN, VASP also relaxed the states that are stable or nearly so in a larger supercell, of 160 atoms whose images lie 14.5 Å apart, and corrected them likewise. That changed their energies by −0.02 eV at +1, +0.02 eV at 0 and +0.08 eV at −1. DD-RSH-CAM wasn't run in that cell, and its energies at those charges are given the same changes.", "As the Fermi level rises through the gap, the defect's charge goes from +1 to −1. (+1/−1) lies 6.83 eV above the valence-band top and 1.78 eV below the conduction-band bottom. It takes more than one electron at once (negative U), and there the charge 0 lies 1.32 eV higher.", "Counting from the valence-band top, the study from r²SCAN's energies, in HSE06's gap of 6.4 eV, has (+1/−1) at 4.94 eV. That puts (+1/−1) 1.44 eV below HSE06's conduction-band bottom.", "At a charge of +1, it has 4 O at 1.48 to 1.55 Å, where Si had 4 O at 1.58 to 1.64 Å. At a charge of −1, it has 3 O at 1.54 to 1.66 Å, where Si had 4 O at 1.58 to 1.64 Å (of which 1 O is now 2.90 Å away), and lies 0.4 Å off the site, and 2 O atoms have moved 1.0 to 1.1 Å off their sites.", "The defect's own relaxation in DD-RSH-CAM gained 0.04 eV at +1, 0.06 eV at 0 and 0.08 eV at −1.", "The remaining notes are on the crystal's structure and ground state.", "The crystal lies 15 meV per atom above another structure of this formula, one from the Materials Project in space group C2/c."]}, "run_times": {"this_property": ["Our DFT code, r²SCAN DFPT permittivity and Born charges with their ground state (20 atoms, 32 k-points, further k-points of its own for the field's response): 21 s on 16 vCPUs (Intel Xeon).", "Our DFT code, RPA@r²SCAN dielectric matrix at one q-point with its ground state (20 atoms, 4 k-points, 1,342 empty bands, 150 eV screening cutoff): 86 s on 16 vCPUs (AMD EPYC).", "Our DFT code, DD-RSH-CAM single point (20 atoms, 18 k-points): 1.8 min on 16 vCPUs (Intel Xeon Platinum 8259CL).", "Our DFT code, DD-RSH-CAM's screened stand-in single point with band energies (20 atoms, 18 k-points, bands at 7 k-points): 2.2 min on 16 vCPUs (Intel Xeon 6975P-C).", "Our DFT code, r²SCAN single point (20 atoms, 32 k-points): 8 s on 4 vCPUs (AMD EPYC 9R45).", "Our DFT code, HSE06 single point with band energies (20 atoms, 18 k-points, bands at 7 k-points): 71 s on 16 vCPUs (AMD EPYC 9R45).", "Our DFT code, r²SCAN single point with band energies (20 atoms, 64 k-points, bands at 4 k-points): 16 s on 4 vCPUs (Intel Xeon 6975P-C).", "Our DFT code, r²SCAN DFPT Γ-point phonons, permittivity and Born charges with their ground state (20 atoms, 32 k-points, further k-points of its own for the field's response): 47 s on 16 vCPUs (AMD EPYC).", "pydefect, finite-size charge corrections, 30 runs: 2 to 3 s each on 4 vCPUs (Intel Xeon), summing to 63 s.", "Its runs, timed or not, include those on the perfect crystal, and the semilocal search for the defect's structures."]}}